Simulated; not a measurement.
{"formula": "ZrCrP", "space_group": "Pnma", "property": "orbital make-up of the electronic states", "method": {"name": "r²SCAN, with Löwdin's projections of the states", "program": "our DFT code", "known_error": "In our tests on 61 crystals, our DFT code and VASP agreed within 0.05 eV on a centre and 1 point on a share nine times in ten, but another choice of orbitals often changes a share by 10 to 60% of itself, and typically moves a centre by 0.1 eV, or by 0.3 for an early metal's d and 0.7 for a metal's p."}, "notes": ["Our DFT code projects the states on free atoms' orbitals, made orthogonal by Löwdin's method, and our own script averages over energy, so counts and shares are approximate.", "A shell's centre is the mean energy of the middle 80% of its filled states, over all its element's atoms, and its marks are the means around their 10% and 90% points. Its count includes its share of the bonds, so a formally empty shell has one too.", "Energies are from the Fermi level, and states are counted down to −17 eV. A shell may have gaps between its marks, so its centre is a mean and needn't be a level. Weight in a distant band can pull a mark far out, and the centre too.", "Densities of states are of both spins, and are converged to about 5%, except beside narrow peaks and in dips. Those at the Fermi level are averaged over about 0.1 eV, so beside a steep edge they take in its tail.", "The rest of the states lies in shells that aren't named, such as most elements' outer s, or in no orbital, as between the atoms. Most metals' empty p shells aren't projected on, so their neighbours' counts and shares take in part of that weight.", "The remaining notes are on the crystal's structure and ground state.", "r²SCAN puts the magnetic metals Cr, Fe and Co too low in energy beside many of their compounds, so one that has been made can seem unstable, most of all where that element is among its competing phases.", "r²SCAN can give a metal moments that are too large, or that the real one lacks, and can choose the wrong order.", "r²SCAN's large moments on Cr made several metals' volumes over 5% too large in our tests."], "structure": {"cell": {"a": 6.45, "b": 3.737, "c": 7.659}, "sites": [["Zr", "4c", 0.0275, 0.25, 0.1735], ["Cr", "4c", 0.137, 0.25, 0.5571], ["P", "4c", 0.2674, 0.25, 0.8666]], "relaxed_in": "r²SCAN", "starting_structure": "a calculated one from the Materials Project"}, "values": {"filled_shells": {"Zr 4d": {"electrons_per_atom": 3.3, "centre_eV": -2.72, "lower_mark_eV": -7.3, "upper_mark_eV": -0.6}, "Cr 3d": {"electrons_per_atom": 5.1, "centre_eV": -2.31, "lower_mark_eV": -5.1, "upper_mark_eV": -0.8}, "P 3p": {"electrons_per_atom": 3.8, "centre_eV": -4.77, "lower_mark_eV": -6.3, "upper_mark_eV": -2.7}}, "states_at_the_fermi_level_per_eV_per_atom": 0.26, "mean_states_per_eV_per_atom_in_ranges_from_the_fermi_level": {"−1.5 to 0 eV": 0.63, "−0.3 to 0 eV": 0.34, "0 to 0.3 eV": 0.31, "0 to 1.5 eV": 0.64}, "shares_at_the_fermi_level_percent": {"Cr 3d": 46, "Zr 4d": 40, "P 3p": 6, "the rest": 9}, "states_at_the_fermi_level_per_eV_per_atom_of_its_element": {"Zr 4d": 0.31, "Cr 3d": 0.36, "P 3p": 0.044}}, "ground_state": {"method": "r²SCAN", "program": "our DFT code", "energy_above_hull_meV_per_atom": 21, "magnetic_order": "antiferromagnetic"}, "notes_on_the_results": {"notes": ["Within 1.5 eV of the Fermi level the density of states, per eV and atom and averaged over about 0.1 eV, is highest (0.96) at −1.40 eV. It stays above half of that from −2.73 to −0.63 eV. Within 1.5 eV of the Fermi level it is lowest (0.23) at +0.05 eV."]}, "run_times": {"this_property": ["Our DFT code, r²SCAN single point with density of states (12 atoms, 300 k-points, 1,620-point k-mesh for the density of states, spin-polarised): 73 s on 16 vCPUs (AMD EPYC)."]}}